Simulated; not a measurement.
{"formula": "RbGaBr3", "space_group": "P2_1/c", "property": "spin–orbit splittings at the band edges", "method": {"name": "r²SCAN with spin–orbit coupling", "program": "dft", "known_error": "In our tests on 11 semiconductors with no atom heavier than tellurium, r²SCAN's split-off energies were typically 5% under the measured ones (in Carrier and Wei, arXiv:cond-mat/0403409), while its gaps are usually too narrow, and its spin splittings have had only one test against measurement (Sakano et al., arXiv:1205.3005)."}, "notes": ["The bands, and so the gap, were made self-consistent with spin–orbit coupling, with no atom moved.", "The crystal has an inversion, which with time reversal keeps every level twofold, so no band's spins are split.", "Coordinates of k are in the reciprocal axes of the conventional cell.", "The remaining notes are on the crystal's structure and ground state.", "The gap of a halide in r²SCAN+rVV10 is typically 25 to 35% too narrow, by our tests."], "caution": "The crystal's structure or ground state is in some doubt; see the notes after the results.", "values": {"r²SCAN_gap_without_the_coupling_eV": 3.73, "r²SCAN_gap_with_the_coupling_eV": 3.72, "valence_top_at": "Γ", "conduction_bottom_at": "zone-boundary point k = (0.5, 0, 0)", "valence_spin_splitting_meV": 0, "valence_spin_splitting_coefficient_α_eV_Å": 0, "conduction_spin_splitting_meV": 0, "conduction_spin_splitting_coefficient_α_eV_Å": 0}, "structure": {"cell": {"a": 7.347, "b": 8.823, "c": 12.738, "beta": 122.46}, "sites": [["Rb", "4e", 0.1907, 0.1262, 0.246], ["Ga", "4e", 0.1258, 0.5972, 0.0603], ["Br", "4e", 0.0664, 0.184, 0.9349], ["Br", "4e", 0.3178, 0.6894, 0.9703], ["Br", "4e", 0.372, 0.5184, 0.2693]], "relaxed_in": "r²SCAN+rVV10", "starting_structure": "a calculated one from the Alexandria database"}, "ground_state": {"method": "r²SCAN+rVV10", "program": "dft", "energy_above_hull_meV_per_atom": 0, "magnetic_order": "none"}, "notes_on_the_results": {"notes": ["Without the coupling, neither edge is a threefold level that lies clear of the other bands, so no split-off energy is given.", "The remaining notes are on the crystal's structure and ground state.", "Learned potentials relaxed some other structures of this formula and put them higher, and DFT didn't calculate them, so one may still be lower."]}, "run_times": {"this_property": ["r²SCAN single point (20 atoms, 12 k-points): 19 s on 4 vCPUs (Intel Xeon).", "r²SCAN single point (20 atoms, 60 k-points): 11 s on 16 vCPUs (Intel Xeon).", "r²SCAN single point with band energies, 2 runs (20 atoms, 12 k-points): 8 s (bands at 47 k-points) and 20 s (bands at 22 k-points) on 16 vCPUs.", "r²SCAN single point with band energies (20 atoms, 12 k-points, bands at 10 k-points): 26 s on 4 vCPUs (Intel Xeon).", "r²SCAN+SOC single point with band energies (20 atoms, 12 k-points, with a search for the band edges over many further k-points): 35 s on 16 vCPUs (Intel Xeon).", "Together these used 23 vCPU-minutes."]}}